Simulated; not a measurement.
{"formula": "Ba3Tb2P4S16", "space_group": "Pbcn", "property": "relaxed structure and ground state", "method": {"name": "BEEF-vdW", "program": "VASP 6.6.1", "in_general": "The crystal is relaxed with density functional theory in VASP, a plane-wave PAW code, using BEEF-vdW, a nonlocal van der Waals functional that was trained on molecules, solids and surfaces, with spin. DFT starts from a learned potential's guess (PET-MAD or PET-OMat) where that lies near the starting structure, and from the starting structure too where the guess goes far. A few collinear magnetic orders are tried wherever a moment survives, and the relaxation keeps the starting symmetry unless such an order lowers it. All this is at 0 K, for perfectly ordered crystals, without zero-point energy, spin–orbit coupling or a Hubbard U. VASP gives the energies, forces and stresses, and our own optimiser moves the atoms and the cell, with the stress corrected for the finite cutoff.", "caveats": ["Holding 4f in the core can leave false steps in formation energy against La and Lu, which keep it in the valence. We haven't measured them in BEEF-vdW. A frozen 4f shell overstates the lanthanides' contraction. In our r²SCAN tests against measured cells, insulators' volumes were typically 2% too large with Pr or Nd and 1 to 2% too small with Dy to Tm, against 0.5% too large with Y, La or Lu.", "Our PAW files hold the 4f electrons of Tb in the core, as those of a trivalent ion, so its 4f moments and levels are left out unless a method treats that shell by name."]}, "notes": ["Tb is calculated as trivalent, with its 4f electrons held in the core, so their moment and levels are left out.", "Holding 4f in the core can leave false steps in formation energy against La and Lu, which keep it in the valence. We haven't measured them in BEEF-vdW. A frozen 4f shell overstates the lanthanides' contraction. In our r²SCAN tests against measured cells, insulators' volumes were typically 2% too large with Pr or Nd and 1 to 2% too small with Dy to Tm, against 0.5% too large with Y, La or Lu."], "values": {"volume_Å3_per_atom": 26.27, "density_g_per_cm3": 3.46, "formation_energy_eV_per_atom": -1.236, "band_gap_eV": 2.48, "least_direct_gap_eV": 2.49, "magnetic_order_without_4f_moments": "none"}, "structure": {"cell": {"a": 19.521, "b": 10.466, "c": 12.86}, "sites": [["Ba", "4c", 0, 0.1147, 0.25], ["Ba", "8d", 0.2266, 0.209, 0.6044], ["Tb", "8d", 0.0731, 0.3724, 0.8877], ["P", "8d", 0.1024, 0.4955, 0.1405], ["P", "8d", 0.1309, 0.065, 0.9513], ["S", "8d", 0.0173, 0.3884, 0.0999], ["S", "8d", 0.0325, 0.1206, 0.9159], ["S", "8d", 0.0687, 0.3215, 0.6698], ["S", "8d", 0.1476, 0.0711, 0.1106], ["S", "8d", 0.1493, 0.1114, 0.3937], ["S", "8d", 0.1515, 0.435, 0.2686], ["S", "8d", 0.1665, 0.4947, 0.5155], ["S", "8d", 0.1906, 0.2097, 0.8858]], "relaxed_in": "BEEF-vdW", "starting_structure": "a measured one from the Crystallography Open Database", "before_relaxation": {"space_group": "Pbcn", "cell": {"a": 19.113, "b": 10.261, "c": 12.616}, "sites": [["Ba", "4c", 0, 0.1196, 0.25], ["Ba", "8d", 0.2278, 0.2111, 0.6112], ["Tb", "8d", 0.0736, 0.3715, 0.887], ["P", "8d", 0.1027, 0.4954, 0.1397], ["P", "8d", 0.1312, 0.0609, 0.9514], ["S", "8d", 0.0163, 0.3868, 0.1001], ["S", "8d", 0.0316, 0.1175, 0.9142], ["S", "8d", 0.0695, 0.3189, 0.6675], ["S", "8d", 0.1469, 0.0689, 0.1127], ["S", "8d", 0.1503, 0.1181, 0.3945], ["S", "8d", 0.1528, 0.4327, 0.2698], ["S", "8d", 0.1684, 0.4938, 0.5139], ["S", "8d", 0.1929, 0.2058, 0.8854]]}}, "measured": ["The calculation began from the structure of COD 4000674 (Klawitter et al., Chemistry of Materials, 2005, doi:10.1021/cm051860n)."], "notes_on_the_results": {"notes": ["Relaxed Ba₃Tb₂P₄S₁₆: space group Pbcn, 100 atoms in the primitive cell, 26.27 Å³ per atom, 3.46 g/cm³", "Neighbours: Ba1 has 8 S at 3.32 to 3.47 Å [distorted BaS₈ cube]. Ba2 has 9 S at 3.27 to 3.69 Å. Tb has 8 S at 2.78 to 3.07 Å. P1 and P2 have 4 S at 2.01 to 2.09 Å. S1 and S3 have 1 P at 2.06 to 2.07 Å, 2 Tb at 2.85 to 3.07 Å and 1 Ba at 3.41 to 3.47 Å. S2 and S6 have 1 P at 2.01 to 2.06 Å, 1 Tb at 2.78 to 2.96 Å and 1 Ba at 3.32 to 3.52 Å. S4 has 1 P at 2.07 Å and 3 Ba (1 at 3.31, 1 at 3.37 and 1 at 3.42 Å). S5 has 1 P at 2.02 Å and 2 Ba at 3.27 and 3.45 Å. S7 and S8 have 1 P at 2.04 to 2.09 Å, 1 Tb at 2.82 to 2.86 Å and 2 Ba at 3.27 to 3.69 Å. The shortest Ba–P distance is 3.95 Å.", "Formation energy: −1.236 eV per atom, from bcc Ba (space group Im-3m), hcp Tb (space group P6_3/mmc), black P (space group Cmce; measured enthalpies usually start from red P or else from white P, which lies higher) and orthorhombic S₈ (space group Fddd).", "Magnetism: no moments survive from a start with parallel spins. Tb's 4f moment is left out, since its 4f electrons are held in the core.", "Band gap (BEEF-vdW): 2.48 eV, indirect, from Γ to a point near k = (0.05, 0.2, 0.22). At their nearest, the two edges' k-points lie 0.16 Å⁻¹ apart. The least direct gap is 2.49 eV, at a point near k = (0, 0, 0.17). Here k is in the reciprocal axes of the conventional cell."]}, "run_times": {"this_calculation": ["The learned potential PET-OMat, first guess at the structure, which DFT may not use (100 atoms): 12 s on 4 vCPUs (Intel Xeon).", "VASP, BEEF-vdW single point, 2 runs (100 atoms): 28 min (4 k-points, spin-polarised, light settings) and 37 min (12 k-points) on 32 vCPUs (AMD EPYC).", "The learned potential PET-OMat, finite-difference Hessian to precondition DFT's relaxation (100 atoms): 23 s on 4 vCPUs (AMD EPYC).", "VASP, BEEF-vdW relaxation (100 atoms, 4 k-points, 3 steps): 70 min on 32 vCPUs (AMD EPYC).", "VASP, BEEF-vdW single point with band energies (100 atoms, 4 k-points, bands at 73 k-points): 4.1 h on 32 vCPUs (Intel Xeon).", "Together these used 204 vCPU-hours."]}}